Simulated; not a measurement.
{"formula": "Fr3TiF6", "space_group": "Immm", "property": "refractive index and optical absorption", "method": {"name": "r²SCAN+U by independent particles, moved to HSE06's gap, without excitons, local fields, phonons or spin–orbit coupling", "program": "dft", "known_error": "We have no test on magnets, and in our tests on 54 other crystals with direct gaps over 1.2 eV, it missed the refractive index measured below the gap by 3% on average."}, "notes": ["In a magnet one shift for all transitions is crude, and those within an ion's own shell, which colour many such crystals, are missing.", "The onsets share the error of HSE06's gap. In our tests on 44 magnetic insulators of 3d metals, HSE06 missed the measured gap, mostly an edge of absorption, by 0.7 eV on average, and was usually too wide.", "The remaining notes are on the crystal's structure and ground state.", "Nearly all the compounds of Fr from which the hull is built are copies of like elements' compounds, so a missing competing phase is likelier than usual.", "In our tests on five chlorides and bromides, the gap in r²SCAN with a U was up to 1.5 eV too narrow. We have tested no fluoride, whose gap may be several eV too narrow.", "r²SCAN+U can choose the wrong magnetic order, or give one to a crystal that really has none.", "A U can give moments to a compound with one d electron that really has none, as it does the metal SrVO₃, and VO₂, whose ions really pair.", "With a U, an order of the d orbitals can distort a crystal far more than it really does."], "caution": "Some of these results are doubtful; see the notes after them.", "values": {"refractive_index_at_long_wavelengths": 1.57, "electronic_permittivity": 2.47, "refractive_index_at_589_nm": 1.58, "refractive_index_at_589_nm_by_polarisation": {"along a": 1.59, "along b": 1.59, "along c": 1.58}, "birefringence_at_long_wavelengths": 0.003, "birefringence_at_589_nm": 0.003, "abbe_number": null, "onset_of_direct_absorption_at_1_per_μm_eV": 7.4, "onset_above_band_gap_eV": 4.78, "onset_of_direct_absorption_at_10_per_μm_eV": 7.87, "direct_absorption_at_589_nm_per_μm": 0, "efficiency_of_an_ideal_solar_cell_0.5_μm_thick_by_direct_absorption_percent": 0.4}, "structure": {"cell": {"a": 6.756, "b": 6.947, "c": 9.762}, "sites": [["Fr", "2a", 0, 0, 0], ["Fr", "4j", 0.5, 0, 0.2534], ["Ti", "2c", 0.5, 0.5, 0], ["F", "4i", 0, 0, 0.2942], ["F", "8n", 0.298, 0.2954, 0]], "relaxed_in": "r²SCAN+U (U = 1.4 eV on Ti)", "starting_structure": "a guess, made by putting other elements into another crystal's structure, with its cell estimated from like compounds, by learned potentials and a fit to DFT's volumes"}, "ground_state": {"method": "r²SCAN+U", "program": "dft", "energy_above_hull_meV_per_atom": 0, "magnetic_order": "ferromagnetic", "kind_of_order_is_decided_in_this_method": false}, "notes_on_the_results": {"notes": ["Every transition is moved up by 0.78 eV, which makes the least direct gap 2.67 eV, as in HSE06. The band gap in HSE06 is 2.62 eV, and without phonons nothing is absorbed between the two.", "The transition across r²SCAN+U's least direct gap, at Γ, is forbidden or nearly so: its Kane energy 2|p|²/m is under 0.01 eV. No transition at that point up to 3.0 eV higher has a mean Kane energy of 1 eV.", "Direct absorption that is under 1 per μm, but can still matter in a thick piece, begins at the least direct gap of 2.67 eV.", "Some polarisation reaches 1 per μm at 4.58 eV, but from 5.64 to 7.36 eV none does, and only at 7.51 eV do they all. By axis, it is first reached at 7.51 eV along a, 7.47 eV along b and 4.58 eV along c. In between, the strongest absorption falls back to 0.20 per μm, at 6.21 eV.", "Up to 10 eV, the mean ε₂, smoothed by 0.1 eV, has peaks of 1.1 at 8.1 eV and 1.3 at 8.7 eV.", "The mean index rises by 0.0098 from 656 to 486 nm, for an Abbe number of 59.6, which doesn't count, since the crystal absorbs at or near those wavelengths.", "Sunlight (AM1.5G) offers 4.8 mA/cm² above the band gap of 2.62 eV, of which a film 500 nm thick on a mirror, with no reflection at its front, absorbs 0.2. With only the radiative loss of a perfect absorber with that gap, a film's efficiency would be 0.4%.", "A weaker band lies below the main absorption, and the onset at 1 per μm may be either's.", "The remaining notes are on the crystal's structure and ground state.", "The crystal's relaxation began in space group Fm-3m with 10 atoms in the primitive cell, and didn't keep that symmetry.", "The magnetic order is undecided, since the lowest states are too close to rank with confidence."]}, "run_times": {"this_property": ["HSE06 single point with band energies (10 atoms, 3×3×3 k-mesh, bands at 5 k-points, spin-polarised): 46 s on 16 vCPUs (Intel Xeon).", "r²SCAN+U single point with independent-particle optics (10 atoms, 6×6×6 k-mesh, 48 empty bands, k·p interpolation between the k-points, spin-polarised): 28 min on 4 vCPUs (Intel Xeon).", "r²SCAN+U single point with independent-particle optics (10 atoms, 6×6×6 k-mesh, 1 k-point for the optics, 23 empty bands, spin-polarised): 31 s on 16 vCPUs (Intel Xeon).", "Together these used 2.2 vCPU-hours."]}}